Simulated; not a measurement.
{"material": "Mo(110) on MgAl₂O₄(001) (spinel structure)", "family": "metal films on oxides and halides", "design": {"metal": "Mo(110)", "substrate": "MgAl2O4(001)"}, "interface": "Mo(110) on MgAl₂O₄(001) (spinel structure)", "metal_structure": "bcc", "model": "A clean film on a clean face, at 0 K. It is strained to a common cell with at least six of its atoms to a layer, and never to a smaller one or a multiple of that, even where the two lattices match, so it usually meets the face at many different sites. The work of adhesion is the work to part them, or twice the metal's surface energy if that is less. The contact angle follows from it by the Young–Dupré equation.", "method": "r²SCAN+rVV10 with PAW at 450 eV, in the DFT code. The learned potential PET-MAD searched for the face's reconstruction and the film's placing, and DFT relaxed the lowest that it found, with the ceramic's lower half held and the film's outer layers rigid. There is no dipole correction. Each material's crystal and surface energy, and an insulator's band edges, were calculated once beforehand, and aren't among this design's timed runs.", "check_against_measurements": {"summary": "The work of adhesion was compared with published wetting, mostly read at second hand (Harding 1970, Ogino 1973, Li 1992, Gladkikh 2015, and others). Nearly all is of liquid drops, whose works were divided by 0.78, the median ratio of the liquids' measured tensions to the calculated surface energies. On 46 pairs, changes were 0.73 J/m² off, against 0.84 for predicting none, but changes of substrate alone were no better than predicting none, and Fe, Co and Ni on silica came out about 1 J/m² too low. So the least change is supported only for a change of metal. A single contact angle, fitted to all pairs, does better, at 0.60. Pairs that reacted in the laboratory were left out, though some are allowed here, such as Ti on MgO. The angle was not scored, and the height and the barrier are unchecked. Three pairs that were found later, on Y₂O₃ and BaTiO₃, were missed by 0.4 to 0.6 J/m², and leave those figures nearly as they are. Only 16 of the listed crystals were compared, so the rest are unchecked, as are films of Sb, Bi and compounds.", "properties": {"work of adhesion": {"bar": "missed, with an error in a change of 0.73 J/m² where at most 0.45 was allowed, and 73% of signs right where 80% were needed", "least_change_taken_as_resolved": "0.8 J/m²"}}, "failed": {"a work of adhesion's change between two substrates": "an error in a change of 0.68 J/m², against a bar of 0.45 and 0.60 for predicting no change"}}, "warnings": ["This face is polar, so half of its outermost plane was moved to the slab's other side. A real one may be compensated otherwise."], "work_of_adhesion_J_per_m2": 1.03, "work_to_part_J_per_m2": 1.03, "work_to_part_before_sides_relax_J_per_m2": 1.34, "work_to_part_by_PET_MAD_J_per_m2": 0.7, "given_back_as_sides_relax_J_per_m2": {"film": 0.11, "ceramic": 0.2}, "contact_angle_degrees": 134, "metal_surface_energy_J_per_m2": 3.37, "ceramic_surface_energy_mean_of_both_faces_J_per_m2": 1.57, "first_layer_above_highest_ceramic_atom_angstrom": 2.32, "first_layer_to_nearest_ceramic_atom": {"Mo–Mg": {"least_angstrom": 2.9, "mean_angstrom": 3.45, "film_atoms": 9, "film_atoms_near_the_least": 3, "near_means_within_angstrom": 0.35}, "Mo–O": {"least_angstrom": 2.31, "mean_angstrom": 2.74, "film_atoms": 9, "film_atoms_near_the_least": 4, "near_means_within_angstrom": 0.35}, "Mo–Al": {"least_angstrom": 2.8, "mean_angstrom": 3.14, "film_atoms": 9, "film_atoms_near_the_least": 5, "near_means_within_angstrom": 0.35}}, "in_the_top_angstrom_of_a_cell_of_the_bare_face": "8 O, 3 Mg and 4 Al", "area_angstrom2": 65.1, "film_principal_strains": [0.048, -0.0119], "angle_as_laid_between_film_shortest_in_plane_bond_and_face_shortest_repeat_degrees": 0.0, "k_mesh": [3, 3, 1], "electron_barrier_with_HSE06_edges_eV": 2.83, "ceramic_HSE06_gap_on_its_mesh_eV": 7.25, "barrier_range_over_the_middle_atoms_eV": 0.52, "barrier_definition": "The bulk's HSE06 conduction edge, lined up on the electrostatic potential at the slab's middle atoms, less the slab's r²SCAN+rVV10 Fermi level. The range is the span of those atoms' line-ups. That span is between single sites of a thin, relaxed slab, and isn't the mean's error. In 173 test designs the innermost atoms alone moved the mean by at most about 0.25 eV.", "bulk_HSE06_and_r2SCAN_edges_seconds_on_16_CPUs": 7, "structure_relaxed_by_PET_MAD": {"cell_angstrom": [[5.706, 5.706, 0.0], [-5.706, 5.706, 0.0], [0.0, 0.0, 26.357]], "elements": ["Mg", "O", "O", "O", "O", "Al", "Al", "Al", "Al", "O", "O", "O", "O", "Mg", "Mg", "O", "O", "O", "O", "Al", "Al", "Al", "Al", "O", "O", "O", "O", "Mg", "Mg", "O", "O", "O", "O", "Al", "Al", "Al", "Al", "O", "O", "O", "O", "Mg", "Mg", "O", "O", "O", "O", "Al", "Al", "Al", "Al", "O", "O", "O", "O", "Mg", "Mo", "Mo", "Mo", "Mo", "Mo", "Mo", "Mo", "Mo", "Mo", "Mo", "Mo", "Mo", "Mo", "Mo", "Mo", "Mo", "Mo", "Mo", "Mo", "Mo", "Mo", "Mo", "Mo", "Mo", "Mo", "Mo", "Mo", "Mo", "Mo", "Mo", "Mo", "Mo", "Mo", "Mo", "Mo", "Mo"], "positions_angstrom": [[-1.418, 1.421, 5.718], [-0.004, 11.315, 5.502], [0.004, 5.427, 5.536], [-0.007, 8.838, 5.535], [0.0, 2.95, 5.5], [-1.391, 9.968, 5.802], [-1.378, 4.291, 5.783], [1.39, 4.299, 5.802], [1.378, 9.973, 5.784], [2.936, 5.534, 5.738], [-2.94, 5.535, 5.719], [2.767, 3.025, 5.738], [-2.769, 3.024, 5.719], [-0.001, 7.133, 6.464], [1.419, 1.432, 5.716], [1.6, 4.295, 7.634], [-4.114, 4.265, 7.608], [4.105, 4.264, 7.634], [-1.593, 4.294, 7.608], [-2.83, 8.56, 7.757], [2.826, 8.565, 7.715], [-2.826, 5.7, 7.714], [2.828, 5.705, 7.757], [-1.541, 7.128, 7.762], [4.064, 7.136, 7.731], [-4.065, 7.128, 7.731], [1.539, 7.137, 7.762], [-0.0, 9.986, 8.686], [-0.0, 4.28, 8.686], [-2.864, 8.344, 9.652], [2.852, 8.449, 9.59], [-2.857, 5.826, 9.613], [2.85, 5.912, 9.628], [-4.291, 7.113, 9.586], [1.407, 7.158, 9.648], [-1.418, 7.112, 9.664], [-1.425, 1.444, 9.606], [-0.006, 2.688, 9.79], [0.004, 8.413, 9.804], [-0.042, 5.85, 9.819], [0.055, 0.152, 9.802], [2.883, 5.729, 11.652], [-2.844, 4.268, 10.829], [-1.295, 7.22, 11.626], [-1.306, 1.362, 11.533], [1.251, 1.506, 11.685], [1.281, 7.086, 11.558], [0.01, 5.678, 11.702], [0.08, 11.415, 11.683], [0.036, 8.552, 11.696], [-0.091, 2.83, 11.677], [1.385, 4.328, 11.854], [1.242, 9.949, 11.921], [-1.254, 10.01, 11.939], [-1.186, 4.269, 11.891], [2.798, 2.854, 11.661], [4.505, 9.75, 14.161], [3.259, 7.256, 14.315], [7.478, 10.347, 14.208], [2.59, 11.646, 14.332], [1.399, 9.135, 14.216], [5.834, 12.356, 14.406], [6.408, 7.781, 14.319], [-0.783, 10.946, 14.32], [3.936, 14.192, 14.333], [6.066, 10.043, 16.398], [4.807, 7.538, 16.392], [3.513, 4.992, 16.417], [4.168, 11.933, 16.395], [2.904, 9.425, 16.402], [1.65, 6.893, 16.419], [2.278, 13.889, 16.4], [1.004, 11.306, 16.394], [-0.254, 8.82, 16.437], [4.485, 9.744, 18.634], [3.217, 7.208, 18.634], [7.655, 10.378, 18.634], [2.583, 11.646, 18.634], [1.315, 9.11, 18.634], [5.753, 12.28, 18.634], [6.387, 7.842, 18.634], [-0.587, 11.012, 18.634], [3.851, 14.182, 18.634], [6.07, 10.061, 20.857], [4.802, 7.525, 20.857], [3.534, 4.989, 20.857], [4.168, 11.963, 20.857], [2.9, 9.427, 20.857], [1.632, 6.891, 20.857], [2.266, 13.865, 20.857], [0.998, 11.329, 20.857], [-0.27, 8.793, 20.857]]}, "structure_relaxed_by_DFT": {"cell_angstrom": [[5.706, 5.706, 0.0], [-5.706, 5.706, 0.0], [0.0, 0.0, 26.357]], "elements": ["Mg", "O", "O", "O", "O", "Al", "Al", "Al", "Al", "O", "O", "O", "O", "Mg", "Mg", "O", "O", "O", "O", "Al", "Al", "Al", "Al", "O", "O", "O", "O", "Mg", "Mg", "O", "O", "O", "O", "Al", "Al", "Al", "Al", "O", "O", "O", "O", "Mg", "Mg", "O", "O", "O", "O", "Al", "Al", "Al", "Al", "O", "O", "O", "O", "Mg", "Mo", "Mo", "Mo", "Mo", "Mo", "Mo", "Mo", "Mo", "Mo", "Mo", "Mo", "Mo", "Mo", "Mo", "Mo", "Mo", "Mo", "Mo", "Mo", "Mo", "Mo", "Mo", "Mo", "Mo", "Mo", "Mo", "Mo", "Mo", "Mo", "Mo", "Mo", "Mo", "Mo", "Mo", "Mo", "Mo"], "positions_angstrom": [[-1.418, 1.421, 5.718], [-0.004, 11.315, 5.502], [0.004, 5.427, 5.536], [-0.007, 8.838, 5.535], [0.0, 2.95, 5.5], [-1.391, 9.968, 5.802], [-1.378, 4.291, 5.783], [1.39, 4.299, 5.802], [1.378, 9.973, 5.784], [2.936, 5.534, 5.738], [-2.94, 5.535, 5.719], [2.767, 3.025, 5.738], [-2.769, 3.024, 5.719], [-0.001, 7.133, 6.464], [1.419, 1.432, 5.716], [1.6, 4.295, 7.634], [-4.114, 4.265, 7.608], [4.105, 4.264, 7.634], [-1.593, 4.294, 7.608], [-2.83, 8.56, 7.757], [2.826, 8.565, 7.715], [-2.826, 5.7, 7.714], [2.828, 5.705, 7.757], [-1.541, 7.128, 7.762], [4.064, 7.136, 7.731], [-4.065, 7.128, 7.731], [1.539, 7.137, 7.762], [0.0, 9.986, 8.686], [0.0, 4.28, 8.686], [-2.861, 8.346, 9.631], [2.847, 8.445, 9.585], [-2.859, 5.824, 9.607], [2.85, 5.912, 9.62], [-4.293, 7.111, 9.595], [1.404, 7.155, 9.646], [-1.42, 7.11, 9.662], [-1.423, 1.445, 9.612], [-0.005, 2.686, 9.773], [0.004, 8.414, 9.792], [-0.041, 5.856, 9.805], [0.049, 0.15, 9.792], [2.877, 5.736, 11.631], [-2.85, 4.259, 10.826], [-1.312, 7.233, 11.612], [-1.306, 1.372, 11.529], [1.267, 1.501, 11.648], [1.28, 7.085, 11.551], [0.006, 5.677, 11.679], [0.075, 11.423, 11.664], [0.031, 8.554, 11.663], [-0.07, 2.852, 11.65], [1.38, 4.317, 11.805], [1.234, 9.942, 11.922], [-1.26, 10.013, 11.932], [-1.189, 4.28, 11.856], [2.804, 2.876, 11.61], [4.523, 9.728, 14.149], [3.227, 7.272, 14.265], [7.514, 10.329, 14.181], [2.601, 11.655, 14.306], [1.381, 9.167, 14.184], [5.86, 12.356, 14.354], [6.36, 7.788, 14.28], [-0.769, 10.936, 14.288], [3.896, 14.171, 14.295], [6.064, 10.049, 16.362], [4.8, 7.519, 16.354], [3.492, 4.966, 16.379], [4.168, 11.959, 16.37], [2.921, 9.444, 16.375], [1.653, 6.921, 16.367], [2.27, 13.867, 16.38], [1.0, 11.305, 16.368], [-0.26, 8.822, 16.394], [4.482, 9.744, 18.577], [3.214, 7.208, 18.577], [7.652, 10.378, 18.577], [2.58, 11.646, 18.577], [1.312, 9.11, 18.577], [5.75, 12.28, 18.577], [6.384, 7.842, 18.577], [-0.59, 11.012, 18.577], [3.848, 14.182, 18.577], [6.067, 10.061, 20.8], [4.799, 7.525, 20.8], [3.531, 4.989, 20.8], [4.165, 11.963, 20.8], [2.897, 9.427, 20.8], [1.629, 6.891, 20.8], [2.263, 13.865, 20.8], [0.995, 11.329, 20.8], [-0.273, 8.793, 20.8]]}, "run_times": ["search of a film's placings with PET-MAD (92 atoms): 73 s on 16 vCPUs (AMD EPYC).", "r²SCAN+rVV10 relaxation of a slab, 5 runs (36 to 92 atoms): 17 to 244 s each on 16 vCPUs (AMD EPYC, Intel Xeon).", "r²SCAN+rVV10 levels of a slab (92 atoms): 34 s on 16 vCPUs (AMD EPYC)."]}